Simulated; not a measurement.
{"formula": "CoNiCu", "space_group": "P3m1", "property": "orbital make-up of the electronic states", "method": {"name": "r²SCAN, with Löwdin's projections of the states", "program": "our DFT code", "known_error": "In our tests on 61 crystals, our DFT code and VASP agreed within 0.05 eV on a centre and 1 point on a share nine times in ten, but another choice of orbitals often changes a share by 10 to 60% of itself, and typically moves a centre by 0.1 eV, or by 0.3 for an early metal's d and 0.7 for a metal's p."}, "notes": ["Our DFT code projects the states on free atoms' orbitals, made orthogonal by Löwdin's method, and our own script averages over energy, so counts and shares are approximate.", "A shell's centre is the mean energy of the middle 80% of its filled states, over all its element's atoms, and its marks are the means around their 10% and 90% points. Its count includes its share of the bonds, so a formally empty shell has one too.", "Energies are from the Fermi level, and states are counted down to −12 eV. A shell may have gaps between its marks, so its centre is a mean and needn't be a level. Weight in a distant band can pull a mark far out, and the centre too.", "Densities of states are of both spins, and are converged to about 5%, except beside narrow peaks and in dips. Those at the Fermi level are averaged over about 0.1 eV, so beside a steep edge they take in its tail.", "The rest of the states lies in shells that aren't named, such as most elements' outer s, or in no orbital, as between the atoms. Most metals' empty p shells aren't projected on, so their neighbours' counts and shares take in part of that weight.", "The remaining notes are on the crystal's structure and ground state.", "r²SCAN puts the magnetic metals Cr, Fe and Co too low in energy beside many of their compounds, so one that has been made can seem unstable, most of all where that element is among its competing phases.", "r²SCAN can give a metal moments that are too large, or that the real one lacks, and can choose the wrong order."], "structure": {"cell": {"a": 2.476, "c": 6.195}, "sites": [["Co", "1a", 0, 0, 0], ["Ni", "1b", "1/3", "2/3", 0.3231], ["Cu", "1c", "2/3", "1/3", 0.659]], "relaxed_in": "r²SCAN", "starting_structure": "a calculated one from the Alexandria database"}, "values": {"filled_shells": {"Co 3d": {"electrons_per_atom": 7.7, "centre_eV": -2.91, "lower_mark_eV": -5.0, "upper_mark_eV": -0.9}, "Ni 3d": {"electrons_per_atom": 8.8, "centre_eV": -2.19, "lower_mark_eV": -4.2, "upper_mark_eV": -0.8}, "Cu 3d": {"electrons_per_atom": 9.8, "centre_eV": -3.12, "lower_mark_eV": -4.7, "upper_mark_eV": -1.6}}, "states_at_the_fermi_level_per_eV_per_atom": 0.69, "mean_states_per_eV_per_atom_in_ranges_from_the_fermi_level": {"−1.5 to 0 eV": 1.3, "−0.3 to 0 eV": 0.82, "0 to 0.3 eV": 0.88, "0 to 1.5 eV": 0.71}, "shares_at_the_fermi_level_percent": {"Ni 3d": 41, "Co 3d": 38, "Cu 3d": 6, "the rest": 16}, "states_at_the_fermi_level_per_eV_per_atom_of_its_element": {"Co 3d": 0.78, "Ni 3d": 0.85, "Cu 3d": 0.12}}, "ground_state": {"method": "r²SCAN", "program": "our DFT code", "energy_above_hull_meV_per_atom": 83, "magnetic_order": "antiferromagnetic"}, "notes_on_the_results": {"notes": ["Within 1.5 eV of the Fermi level the density of states, per eV and atom and averaged over about 0.1 eV, is highest (2.25) at −1.35 eV. Within 1.5 eV of the Fermi level it is lowest (0.36) at the upper end of that range."]}, "run_times": {"this_property": ["Our DFT code, r²SCAN single point with density of states (6 atoms, 768 k-points, 5,400-point k-mesh for the density of states, spin-polarised): 17 s on 16 vCPUs (AMD EPYC)."]}}